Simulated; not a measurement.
{"formula": "Sr2N2Br", "space_group": "C2/c", "property": "magnetic ground state among collinear orders", "method": {"name": "r²SCAN", "program": "dft", "known_error": "On insulators without a U in our tests, it told rightly whether a magnet has a net moment or is an antiferromagnet in 124 of 135, missed measured ordered moments by 0.4 μB on average, and gave an order to 9 of 22 that really have none. Its competing phases and elements may have used any of our builds. Put on one zero, their energies agreed within 0.13 meV per atom in nine of ten, but about one magnetic run in fifty ended in another state."}, "notes": ["The moments are spins alone, and a site's is that within a sphere whose radius is about 0.4 of its atom's shortest bond."], "caution": "Some of these results are doubtful; see the notes after them.", "values": {"magnetic_order": "antiferromagnetic", "kind_of_order_is_decided_in_this_method": true, "net_moment_μB_per_formula_unit": 0.0, "site_moments_μB": {"N": [0.11, -0.11]}, "list_of_orders": [{"order": "the ground state's order", "energy_meV_per_magnetic_atom": -7.5}, {"order": "parallel spins", "energy_meV_per_magnetic_atom": 0}]}, "structure": {"cell": {"a": 15.155, "b": 4.166, "c": 6.89, "beta": 102.01}, "sites": [["Sr", "8f", 0.1528, 0.2054, 0.16], ["N", "8f", 0.2234, 0.3592, 0.5272], ["Br", "4e", 0, 0.7311, 0.25]], "relaxed_in": "r²SCAN", "starting_structure": "a calculated one from the Alexandria database"}, "ground_state": {"method": "r²SCAN", "program": "dft", "energy_above_hull_meV_per_atom": 3}, "notes_on_the_results": {"notes": ["By their coarse meshes of k-points, the list's energies can be several meV off.", "Spins are parallel out to 1.32 Å, and opposed in all of the N–N pairs at 3.39 Å and in half at 3.64 Å.", "This is the lowest state found from seven collinear starts. The list's distances and energies, per N, are from rougher runs with fewer k-points, on the structure relaxed from parallel spins. With the two compared states relaxed and with the full k-points, this state lies 12.7 meV per N below parallel spins.", "In its magnetic order, a distortion shifts atoms by up to 0.01 Å, which is averaged out in the structure that is given.", "In r²SCAN, a gap as narrow as this crystal's is often half the real one, or less."]}}